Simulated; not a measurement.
{"formula": "V5W4Ru", "space_group": "P4/mmm", "property": "electric field gradients and quadrupole couplings", "method": {"name": "r²SCAN", "program": "dft", "known_error": "In our tests on 74 crystals, 83 quadrupole couplings of various elements lay typically 10% from the measured ones, and within 25% four times in five, though small ones can be far off."}, "notes": ["The gradients are for atoms at rest. Vzz is the tensor's principal value of largest size. A coupling is the size of eQVzz/h, for the isotope's tabulated quadrupole moment Q (Stone, IAEA, INDC(NDS)-0833, 2021). A site's number counts its element's sites in the structure's order.", "Spin–orbit coupling is left out, which can move the gradients at and beside W. In our tests it moved some heavy elements' by next to nothing, and Bi's in Bi₂Se₃ by over half.", "We haven't compared a gradient at W1 and W2 with measurement, so the known error doesn't cover it."], "caution": "Some of these results are doubtful; see the notes after them.", "values": {"sites": {"V1": {"Vzz_1e21_V_per_m2": 0.24, "asymmetry": 0.0, "Vzz_axis": "along c", "isotope": "51V", "quadrupole_coupling_size_MHz": 0.3, "highest_NQR_line_MHz": 0.064}, "V2": {"Vzz_1e21_V_per_m2": 0.24, "asymmetry": 0.0, "Vzz_axis": "along c", "isotope": "51V", "quadrupole_coupling_size_MHz": 0.304, "highest_NQR_line_MHz": 0.065}, "V3": {"Vzz_1e21_V_per_m2": -0.55, "asymmetry": 0.0, "Vzz_axis": "along c", "isotope": "51V", "quadrupole_coupling_size_MHz": 0.697, "highest_NQR_line_MHz": 0.149}, "W1": {"Vzz_1e21_V_per_m2": -0.52, "asymmetry": 0.0}, "W2": {"Vzz_1e21_V_per_m2": 7.21, "asymmetry": 0.0}, "Ru": {"Vzz_1e21_V_per_m2": -5.35, "asymmetry": 0.0, "isotope": "101Ru", "quadrupole_coupling_size_MHz": 59.5, "highest_NQR_line_MHz": 17.8}}}, "structure": {"cell": {"a": 3.047, "c": 15.311}, "sites": [["V", "1a", 0, 0, 0], ["V", "2g", 0, 0, 0.2023], ["V", "2g", 0, 0, 0.4019], ["W", "2h", 0.5, 0.5, 0.1007], ["W", "2h", 0.5, 0.5, 0.3024], ["Ru", "1d", 0.5, 0.5, 0.5]], "relaxed_in": "r²SCAN", "starting_structure": "a calculated one from the Alexandria database"}, "ground_state": {"method": "r²SCAN", "program": "dft", "energy_above_hull_meV_per_atom": 32, "magnetic_order": "none"}, "notes_on_the_results": {"notes": ["By Löwdin's projections, V1's d orbitals hold 3.99 electrons, and dxy + dx²−y² − (dxz + dyz)/2 − dz² is 0.00, with z along the axis of Vzz; V2's d orbitals hold 3.98 electrons, and dxy + dx²−y² − (dxz + dyz)/2 − dz² is 0.00, with z along the axis of Vzz; V3's d orbitals hold 3.87 electrons, and dxy + dx²−y² − (dxz + dyz)/2 − dz² is −0.02, with z along the axis of Vzz. These counts move charge from anions to cations, so they compare only between sites with like neighbours, and to about 0.03 electron. A positive imbalance makes Vzz more positive, but uneven p orbitals, which aren't counted, often outweigh it.", "At W1, W2 and Ru, a coarser mesh of k-points may change the gradient by up to a quarter, or by 0.04 × 10²¹ V/m² where it is small."]}, "run_times": {"this_property": ["r²SCAN single point with electric field gradients (10 atoms, 2,888 k-points): 20 s on 16 vCPUs (Intel Xeon).", "r²SCAN single point with electric field gradients (10 atoms, 1,350 k-points): 86 s on 4 vCPUs (Intel Xeon).", "r²SCAN single point (10 atoms, 676 k-points): 49 s on 4 vCPUs (Intel Xeon).", "Together these used 14 vCPU-minutes."]}}